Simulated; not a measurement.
{"formula": "La8Rh3Ir2", "space_group": "C2/m", "property": "plasma frequency and Fermi velocity", "method": {"name": "r²SCAN", "program": "The DFT code and BoltzTraP2 26.3.1", "known_error": "In our tests on 28 metals, its plasma frequencies missed the measured ones by 13% in the median and were mostly too high, most of all in the magnets Fe and FeSn, at 1.7 and 2.6 times the measured."}, "notes": ["BoltzTraP2 interpolated the bands from 2795 irreducible k-points. The sums over the Fermi surface are at 300 K, without spin–orbit coupling. The plasma frequency is Drude's, unscreened. All electrons are taken to have one mean free path λ, which isn't calculated. Correlations that make electrons heavier are left out.", "These are the figures of the magnetic order that is given, and can change much with that order."], "caution": "The crystal's structure or ground state is in some doubt; see the notes after the results.", "structure": {"cell": {"a": 14.589, "b": 8.452, "c": 7.099, "beta": 110.18}, "sites": [["La", "4i", 0.1175, 0, 0.7436], ["La", "4i", 0.3765, 0, 0.2855], ["La", "8j", 0.1269, 0.2347, 0.2675], ["Rh", "2a", 0, 0, 0], ["Rh", "4h", 0, 0.2539, 0.5], ["Ir", "4i", 0.2553, 0, 0.5273]], "relaxed_in": "r²SCAN", "starting_structure": "a calculated one from the Alexandria database"}, "values": {"plasma_frequency_eV": 2.42, "rms_fermi_velocity_1e5_m_per_s": 3.12, "resistivity_times_mean_free_path_1e-16_ohm_m2": 28.2, "lowest_plasma_frequency_eV": 2.24, "highest_plasma_frequency_eV": 2.59, "resistivity_times_mean_free_path_along_best_axis_1e-16_ohm_m2": 25.4, "resistivity_times_mean_free_path_along_worst_axis_1e-16_ohm_m2": 32.0, "spin_polarisation_of_current_percent": 23}, "ground_state": {"method": "r²SCAN", "program": "dft", "energy_above_hull_meV_per_atom": 23, "magnetic_order": "ferromagnetic", "kind_of_order_is_decided_in_this_method": false}, "notes_on_the_results": {"notes": ["The plasma frequency is 2.59 eV along b, 2.43 at 8° from a and 2.24 at 8° from the normal to the ab plane, with a root mean square of 2.42.", "The resistivity times λ is 25.4 × 10⁻¹⁶ Ω m² along b, 27.9 at 4° from a and 32.0 at 4° from the normal to the ab plane, with a harmonic mean of 28.2.", "The mean plasma frequency is 1.90 eV for the majority spin and 1.50 eV for the minority spin, which add in squares. In these sums the two spins have 0.42 and 0.31 states per eV and atom, with root-mean-square velocities of 3.22 and 2.97 × 10⁵ m/s. With one relaxation time, the current's spin polarisation is 23%, in favour of the majority spin.", "The remaining notes are on the crystal's structure and ground state.", "DFT often gives a metal weak moments that the real one lacks, so this one's may not be real."]}, "run_times": {"this_property": ["r²SCAN single point with band energies, 16 runs (13 atoms, 216 k-points, spin-polarised): from 94 s (bands at 366 k-points) to 3.4 min (bands at 320 k-points) on 16 vCPUs (AMD EPYC), summing to 40 min.", "BoltzTraP2, band interpolation and Boltzmann transport, 5 runs (13 atoms, 14 bands): from 4 s (55 irreducible k-points) to 54 s (2,795 irreducible k-points) on 4 vCPUs (AMD EPYC), summing to 76 s.", "Together these used 11 vCPU-hours."]}}